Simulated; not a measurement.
{"formula": "RbBaTaS4", "space_group": "Pnma", "property": "surface energy and band edges", "of": {"face": "(1 0 0)", "termination": "S (out of BaS), with Ba at 0.31 Å beneath it as cut"}, "method": {"name": "r²SCAN+rVV10 on a slab, with HSE06 for the band edges that are marked so", "program": "dft", "known_error": "In our tests on ten faces, ionisation energies were on average 0.4 eV off in HSE06 and 0.8 in r²SCAN, and up to 1.1 and 1.7 too low (MgO), and seven faces' affinities 0.3 and 0.4 eV off on average, and up to 0.9 and 1.2; the surface energy is untested."}, "notes": ["The band edges are the crystal's own, and leave out the face's states in the gap.", "The cut isn't flat, but goes round some atoms.", "The cut breaks 9.2 Ba–S (3.22 to 3.26 Å) and 9.2 Rb–S (3.29 to 3.83 Å) bonds per nm², for the two new faces together.", "The slab is bare and stoichiometric. A learned potential (PET-OMat) chose its cut and starting positions, from which r²SCAN+rVV10 relaxed it, with its middle held. A reconstruction may have been missed.", "The values leave out spin–orbit coupling.", "The remaining notes are on the crystal's structure and ground state.", "The gap in r²SCAN+rVV10 is typically 20 to 30% too narrow, by our tests."], "structure": {"cell": {"a": 9.342, "b": 7.019, "c": 12.456}, "sites": [["Rb", "4c", 0.1358, 0.25, 0.0897], ["Ba", "4c", 0.4792, 0.25, 0.8245], ["Ta", "4c", 0.2306, 0.25, 0.4211], ["S", "4c", 0.3065, 0.25, 0.5941], ["S", "4c", 0.4878, 0.25, 0.0863], ["S", "8d", 0.1826, 0.0099, 0.8375]], "relaxed_in": "r²SCAN+rVV10", "starting_structure": "a calculated one from the Materials Project", "slab": {"atoms": 84, "thickness_A": 28.0, "surface_cell": {"a": 7.02, "b": 12.46, "gamma": 90.0}}}, "values": {"surface_energy_J_per_m2": 0.52, "ionisation_energy_eV": 4.81, "electron_affinity_eV": 2.03, "ionisation_energy_hse06_eV": 5.13, "electron_affinity_hse06_eV": 1.76, "gap_at_face_eV": 2.63, "empty_surface_states_below_conduction_bottom_eV": 0.14, "tensile_surface_stress_averaged_over_directions_N_per_m": 0.2, "outer_atoms_move_out_from_slab_middle_A": {"S": -0.14}}, "ground_state": {"method": "r²SCAN+rVV10", "program": "dft", "energy_above_hull_meV_per_atom": 0, "magnetic_order": "none"}, "notes_on_the_results": {"notes": ["Another cut of this face gives 0.44 J/m²."]}, "run_times": {"this_property": ["The learned potential PET-OMat, first guess at the structure, which DFT may not use (28 atoms): 17 s on 4 vCPUs (AMD EPYC).", "The learned potential PET-OMat, screening and relaxations of candidate slabs, 4 runs (at most 128 atoms): from 95 s (1 face) to 16 min (13 faces) on 16 vCPUs (AMD EPYC), summing to 26 min.", "r²SCAN+rVV10 relaxation in a fixed cell, 8 runs (6 k-points, cell with vacuum): from 26 s (28 atoms, 5 steps) to 2.1 min (56 atoms, 10 steps) on 16 vCPUs, summing to 9.6 min.", "r²SCAN+rVV10 single point, 12 runs: from 13 s (28 atoms, 24 k-points) to 61 s (84 atoms, 6 k-points, cell with vacuum) on 16 vCPUs (Intel Xeon), summing to 5.5 min.", "r²SCAN+rVV10 single point, 3 runs (28 atoms): from 31 s (18 k-points) to 36 s (4 k-points, cell with vacuum) on 4 vCPUs (Intel Xeon), summing to 1.7 min.", "r²SCAN+rVV10 single point with band energies, 4 runs (bands at 14 k-points, cell with vacuum): from 85 s (56 atoms, 9 k-points) to 3.3 min (84 atoms, 6 k-points) on 16 vCPUs (Intel Xeon), summing to 7.9 min.", "r²SCAN+rVV10 single point with band energies, 2 runs (28 atoms, bands at 1 k-point): 31 s (12 k-points) and 38 s (18 k-points) on 4 vCPUs (Intel Xeon).", "HSE06 single point with band energies (28 atoms, 12 k-points, bands at 3 k-points): 56 s on 32 vCPUs (Intel Xeon).", "HSE06 single point, 4 runs (cell with vacuum): from 47 s (28 atoms, 4 k-points) to 66 s (56 atoms, 2 k-points) on 16 vCPUs (Intel Xeon), summing to 4.0 min.", "Together these used 15 vCPU-hours.", "These runs were for 4 cuts of its faces together."]}}